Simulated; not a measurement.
{"formula": "Sr2MnAsO6", "space_group": "I4/m", "property": "band gap and magnetic moments under pressure", "method": {"name": "r²SCAN+U (U = 1.7 eV on Mn), from cells of slightly less and more volume with the shape and atoms relaxed, at 0 K", "program": "dft", "known_error": "In our tests of r²SCAN on nine mostly stiff crystals without moments, the gap's dE/d ln V was on average 1.0 eV from the measured one and its dE/dP 7 meV per GPa, though a soft crystal's error per GPa can be many times that, and those tests say nothing of a magnet's slopes."}, "notes": ["The remaining notes are on the crystal's structure and ground state.", "In our tests on oxides, the gap in r²SCAN with a U missed measured ones by 0.5 eV on average, and was about as often too wide as too narrow.", "r²SCAN+U can choose the wrong magnetic order, or give one to a crystal that really has none."], "caution": "Some of these results are doubtful; see the notes after them.", "structure": {"cell": {"a": 5.341, "c": 8.052}, "sites": [["Sr", "4d", 0, 0.5, 0.25], ["Mn", "2a", 0, 0, 0], ["As", "2b", 0, 0, 0.5], ["O", "4e", 0, 0, 0.2766], ["O", "8h", 0.2251, 0.2824, 0]], "relaxed_in": "r²SCAN+U (U = 1.7 eV on Mn)", "starting_structure": "a calculated one from the Alexandria database"}, "values": {"gap_slope_with_pressure_meV_per_GPa": -46.0, "gap_slope_with_log_volume_eV": 7.03, "least_direct_gap_slope_with_log_volume_eV": null, "log_moment_slope_with_log_volume": 0.18, "hydrostatic_bulk_modulus_GPa": 153}, "ground_state": {"method": "r²SCAN+U", "program": "dft", "energy_above_hull_meV_per_atom": 99, "band_gap_eV": 0.62, "magnetic_order": "ferromagnetic"}, "notes_on_the_results": {"notes": ["With 2% less and more volume (steps of 0.02 in ln V), and the shape and atoms relaxed, in the same magnetic order, the pressure changes by +3.23 and −2.88 GPa, which is a bulk modulus of 153 GPa. Each 1% of volume changes a by 0.24% and c by 0.53%.", "The r²SCAN+U gap changes by −141 meV when squeezed and by +140 meV when stretched, so dE/d ln V is 7.03 eV and dE/dP is −46.0 meV per GPa.", "The least direct gap changes by −113 meV when squeezed and by +75 meV when stretched. Those make no single slope. The squeezed side alone gives a dE/d ln V of 5.67 eV and the stretched side 3.76, and neither counts as a result.", "The integral of the spin density's size, which is 0.42 μB per atom, changes by −0.35% when squeezed and by +0.38% when stretched, so d ln m/d ln V is 0.18. The net moment doesn't change.", "The remaining notes are on the crystal's structure and ground state.", "The gap depends on the magnetic order: on the k-points of the final runs in r²SCAN+U, an order with opposed spins at +11.3 meV per Mn has a gap about 0.5 eV wider than the given order's."]}, "run_times": {"this_property": ["r²SCAN+U relaxation in a fixed cell, 5 runs (10 atoms, 300 k-points, spin-polarised): from 13 s (3 steps) to 37 s (4 steps) on 16 vCPUs (Intel Xeon), summing to 1.9 min.", "r²SCAN+U single point with band energies, 3 runs (10 atoms, 300 k-points, bands at 43 k-points, spin-polarised): 5 to 16 s each on 16 vCPUs, summing to 35 s.", "Together these used 40 vCPU-minutes."]}}